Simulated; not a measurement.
{"formula": "Rb3PaU2S6", "space_group": "C2/m", "property": "magnetic ground state among collinear orders", "method": {"name": "r²SCAN+rVV10", "program": "dft", "known_error": "On compounds of Ce, Yb and the actinides in our tests, it told rightly whether a magnet has a net moment or is an antiferromagnet in 29 of 41, and gave moments to 30 of 43 that have no magnetic order. Its competing phases and elements may have used any of our builds. Put on one zero, their energies agreed within 0.13 meV per atom in nine of ten, but about one magnetic run in fifty ended in another state."}, "notes": ["The moments are spins alone, and a site's is that within a sphere whose radius is about 0.4 of its atom's shortest bond.", "The values with spin–orbit coupling rest on a further run, with no atom moved and the spins started along c. All the others leave it out. A small change in an actinide's spin doesn't show that the coupling matters little.", "Few compounds of Pa have been made, so a missing competing phase is likelier than usual.", "A partly filled 5f shell has several states in r²SCAN, and a calculation can end in one that is up to 0.1 eV per atom above the lowest, with another gap and another ranking of the magnetic orders.", "The moments on protactinium and uranium are the spins alone, without the orbital moment, which opposes the spin and is usually as large or larger. The real moments on protactinium and uranium, and their order, may be quite different, or they may vanish.", "r²SCAN puts the filled 5f levels of protactinium and uranium too high and the empty ones too low, which can close a gap.", "r²SCAN+rVV10 can give a metal moments that are too large, or that the real one lacks, and can choose the wrong order."], "caution": "Some of these results are doubtful; see the notes after them.", "values": {"magnetic_order": "antiferromagnetic", "kind_of_order_is_decided_in_this_method": true, "net_moment_μB_per_formula_unit": 0.0, "site_moments_μB": {"Pa": [1.13, -1.13], "U": [2.54, -2.54]}, "with_spin_orbit": {"sizes_of_spin_moments_μB": {"Pa": 1.0, "U": 2.4}}, "without_it_on_the_same_k_points": {"sizes_of_spin_moments_μB": {"Pa": 1.13, "U": 2.54}}, "list_of_orders": [{"order": "the ground state's order (spins opposed in none of the U–U pairs at 4.06 Å and all of the Pa–U pairs at 8.09 Å)", "energy_meV_per_magnetic_atom": -3.5}, {"order": "parallel spins", "energy_meV_per_magnetic_atom": 0}, {"order": "spins opposed in 1/3 of the U–U pairs at 4.06 Å and all of the Pa–U pairs at 8.09 Å", "energy_meV_per_magnetic_atom": 35}, {"order": "spins opposed in all of the U–U pairs at 4.06 Å and half of the Pa–U pairs at 8.09 Å", "energy_meV_per_magnetic_atom": 73}]}, "structure": {"cell": {"a": 7.033, "b": 12.183, "c": 8.089, "beta": 106.85}, "sites": [["Rb", "2a", 0, 0, 0], ["Rb", "4g", 0, 0.3319, 0], ["Pa", "2d", 0, 0.5, 0.5], ["U", "4h", 0, 0.1665, 0.5], ["S", "4i", 0.2395, 0, 0.7014], ["S", "8j", 0.2308, 0.3361, 0.7008]], "relaxed_in": "r²SCAN+rVV10", "starting_structure": "a calculated one from the Alexandria database"}, "ground_state": {"method": "r²SCAN+rVV10", "program": "dft", "energy_above_hull_meV_per_atom": 11}, "notes_on_the_results": {"notes": ["By their coarse meshes of k-points, the list's energies can be several meV off.", "Spins are parallel out to 7.03 Å, and opposed in all of the Pa–U pairs at 8.09 Å and in all of the Pa–Pa pairs at 8.09 Å. The spins form alternating (001) layers, 7.7 Å apart.", "This is the lowest state found from 14 collinear starts. The list's distances and energies, per Pa or U atom, are from rougher runs with fewer k-points, on the structure relaxed from parallel spins. With the full k-points, and relaxed only where that promised a gain, this state lies 5.4 meV per Pa or U atom below parallel spins. Relaxing this order promised next to no gain, so its structure is the one to which the parallel start relaxed. The list leaves out further states, from +47 up.", "Spin–orbit coupling takes the ground state's density of states at the Fermi level from 0.43 to 0.29 per eV per atom."]}}